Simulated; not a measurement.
{"formula": "Al4Sb2O9", "space_group": "Pbam", "property": "relaxed structure and formation energy", "method": {"name": "r²SCAN", "program": "dft", "known_error": "On oxides and halides in our tests, it missed measured formation enthalpies by 0.07 eV per atom and volumes by 1% on average. Its competing phases and elements may have used any of our builds. Put on one zero, their energies agreed within 0.13 meV per atom in nine of ten, but about one magnetic run in fifty ended in another state."}, "notes": ["A learned potential took the relaxation's first steps, and DFT finished it. No distortion of lower symmetry was looked for, except any that an order of spins or orbitals brings, so the crystal may be unstable against one.", "The values with spin–orbit coupling rest on a further run, with no atom moved. All the others leave it out.", "The hull is built from a list of measured and predicted phases of these elements, in the same method. Most of those were relaxed by a learned potential and then loosely by DFT, which in a few left the potential's cell as it was.", "A label such as Al1 counts that element's sites, in the structure's order.", "The formation energy is relative to fcc Al, rhombohedral Sb and O₂ molecules.", "Our list of phases has no other structure of this formula, so none was compared.", "The gap in r²SCAN is typically 20 to 30% too narrow, by our tests."], "structure": {"cell": {"a": 7.791, "b": 7.944, "c": 5.679}, "sites": [["Al", "4e", 0, 0, 0.2389], ["Al", "4g", 0.151, 0.3401, 0], ["Sb", "4h", 0.1837, 0.6685, 0.5], ["O", "2c", 0, 0.5, 0], ["O", "4g", 0.1332, 0.9079, 0], ["O", "4h", 0.1392, 0.924, 0.5], ["O", "8i", 0.1359, 0.2031, 0.2516]], "relaxed_in": "r²SCAN", "before_relaxation": {"source": "a guess, made by putting other elements into another crystal's structure, and relaxing or resizing it with learned potentials", "space_group": "Pbam", "cell": {"a": 7.765, "b": 7.951, "c": 5.682}, "sites": [["Al", "4e", 0, 0, 0.239], ["Al", "4g", 0.151, 0.3398, 0], ["Sb", "4h", 0.1817, 0.6681, 0.5], ["O", "2c", 0, 0.5, 0], ["O", "4g", 0.1331, 0.9077, 0], ["O", "4h", 0.1387, 0.9235, 0.5], ["O", "8i", 0.1362, 0.2028, 0.2516]]}}, "values": {"formation_energy_eV_per_atom": -2.686, "energy_above_hull_meV_per_atom": 0, "cohesive_energy_eV_per_atom": 5.69, "band_gap_eV": 3.4, "gap_is_direct": false, "least_direct_gap_eV": 3.46, "density_g_per_cm3": 4.68, "volume_Å3_per_atom": 11.72, "magnetic_order": "none", "formation_energy_with_spin_orbit_eV_per_atom": -2.681, "band_gap_with_spin_orbit_eV": 3.39, "least_direct_gap_with_spin_orbit_eV": 3.44, "dimensions_of_bonding": 3, "is_polar": false, "nearest_neighbours_Å": {"Al–O": 1.73, "Sb–O": 2.01}, "neighbours": {"Al1": "6 O (2 at 1.86 and 4 at 1.93 Å) [AlO₆ octahedron, angles 80 to 97°]", "Al2": "4 O (1 at 1.73, 1 at 1.77 and 2 at 1.80 Å) [AlO₄ tetrahedron, angles 104 to 115°]", "Sb": "4 O (2 at 2.01, 1 at 2.06 and 1 at 2.38 Å) [SbO₄, all to one side, with angles of 73, 89 and 154°]", "O1": "2 Al at 1.73 Å (180° apart)", "O2": "3 Al (1 at 1.77 and 2 at 1.86 Å)", "O3": "2 Al at 1.93 Å and 2 Sb at 2.06 and 2.38 Å", "O4": "2 Al at 1.80 and 1.93 Å and 1 Sb at 2.01 Å"}, "shortest_distances_of_other_pairs_Å": {"Al–Al": 2.71, "Al–Sb": 3.17, "Sb–Sb": 3.92}, "lowest_mixture_of_other_formulas": [{"formula": "AlSbO3", "space_group": "R-3", "share_of_atoms": 0.667, "formation_energy_eV_per_atom": -2.375, "structure_is_from": "Alexandria"}, {"formula": "Al2O3", "space_group": "R-3c", "share_of_atoms": 0.333, "formation_energy_eV_per_atom": -3.308, "structure_is_from": "the Materials Project"}], "energy_above_that_mixture_meV_per_atom": 0}, "notes_on_the_results": {"notes": ["Through its 6 O, Al1 shares edges with 2 Al and 2 Sb, and corners with 4 Al (Al–O–Al 121 to 131°) and 2 Sb. Through its 4 O, Al2 shares corners with 5 Al (Al–O–Al 121 to 180°) and 2 Sb. Through its 4 O, Sb shares edges with 2 Al, and corners with 4 Al and 2 Sb (Sb–O–Sb 135°).", "The relaxed crystal is itself among the listed phases, one built by analogy with a form of Bi₂Al₄O₉.", "No moments survive from a start with parallel spins.", "The band gap is indirect, from a point near k = (0, 0.25, 0) to the zone-boundary point k = (0, 0, 0.5). The least direct gap lies at the zone-boundary point k = (0, 0, 0.5). Here k is in the reciprocal axes of the conventional cell."]}, "run_times": {"relaxation_and_ground_state": ["The learned potential PET-MAD, first guess at the structure, which DFT may not use (30 atoms): 11 s on 4 vCPUs (AMD EPYC).", "r²SCAN single point, 2 runs (30 atoms): 10 s (16 k-points) and 20 s (24 k-points, spin-polarised) on 4 vCPUs (AMD EPYC).", "r²SCAN single point (30 atoms, 120 k-points): 10 s on 16 vCPUs (AMD EPYC).", "r²SCAN relaxation (30 atoms, 24 k-points, 5 steps): 9 s on 16 vCPUs (AMD EPYC).", "r²SCAN single point with band energies, 2 runs (30 atoms, 24 k-points): 11 s (bands at 40 k-points) and 13 s (bands at 56 k-points) on 16 vCPUs (AMD EPYC).", "r²SCAN single point with band energies (30 atoms, 24 k-points, bands at 7 k-points): 13 s on 4 vCPUs (AMD EPYC).", "r²SCAN+SOC single point with band energies (30 atoms, 16 k-points, bands at 15 k-points): 17 s on 16 vCPUs (AMD EPYC).", "Together these used 20 vCPU-minutes."]}}